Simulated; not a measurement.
{"formula": "KLaP2Se6", "space_group": "P2_1/c", "property": "band gap", "method": {"name": "HSE06, without phonons or spin–orbit coupling, but for the values that name the coupling", "program": "dft", "known_error": "In our tests on 150 semiconductors to which it gave 1 to 4 eV, HSE06 missed the measured gap by 0.3 eV on average, and was up to about 1 eV too narrow in ionic ones."}, "notes": ["HSE06's band edges were sought on its k-mesh, at points where the ground state's bands lie at or near their edges, and where its own levels pointed to a narrower gap. So a place that symmetry doesn't fix is usually taken from those bands, and is only rough.", "Coordinates of k are in the reciprocal axes of the conventional cell."], "structure": {"cell": {"a": 12.358, "b": 7.811, "c": 11.909, "beta": 109.85}, "sites": [["K", "4e", 0.1297, 0.0904, 0.3751], ["La", "4e", 0.3484, 0.6039, 0.5948], ["P", "4e", 0.2057, 0.6162, 0.2647], ["P", "4e", 0.3216, 0.0988, 0.753], ["Se", "4e", 0.1041, 0.5172, 0.3663], ["Se", "4e", 0.1232, 0.7085, 0.0822], ["Se", "4e", 0.2097, 0.2103, 0.1381], ["Se", "4e", 0.3258, 0.6868, 0.8632], ["Se", "4e", 0.4082, 0.193, 0.9355], ["Se", "4e", 0.4463, 0.5234, 0.1821]], "relaxed_in": "r²SCAN+rVV10", "starting_structure": "a calculated one from the Materials Project"}, "values": {"band_gap_eV": 2.99, "gap_type": "indirect, but nearly direct", "valence_top_at": "Γ", "conduction_bottom_at": "near k = (0, 0.17, 0)", "least_direct_gap_eV": 3.01, "least_direct_gap_at": "Γ", "band_gap_with_spin_orbit_eV": 2.97}, "ground_state": {"method": "r²SCAN+rVV10", "program": "dft", "energy_above_hull_meV_per_atom": 0, "band_gap_eV": 2.38, "magnetic_order": "none"}, "notes_on_the_results": {"notes": ["At their nearest, the two edges' k-points lie 0.14 Å⁻¹ apart.", "The gap with spin–orbit coupling is HSE06's, less the 0.02 eV that the coupling takes from the gap in r²SCAN on this structure."]}, "run_times": {"this_property": ["HSE06 single point with band energies (40 atoms, 9 k-points, bands at 9 k-points): 57 s on 32 vCPUs (AMD EPYC).", "r²SCAN single point, 2 runs (40 atoms): 16 s (12 k-points) and 21 s (36 k-points) on 16 vCPUs (Intel Xeon).", "r²SCAN single point with band energies, 4 runs (40 atoms, 12 k-points): from 13 s (bands at 8 k-points) to 52 s (bands at 57 k-points) on 16 vCPUs (Intel Xeon), summing to 1.7 min.", "r²SCAN+SOC single point with band energies (40 atoms, 12 k-points, with a search for the band edges over many further k-points): 1.9 min on 16 vCPUs (Intel Xeon).", "Together these used 97 vCPU-minutes.", "Of these, the runs added for a study of the band edges with spin–orbit coupling (methods run: r²SCAN, r²SCAN+SOC) used 67 vCPU-minutes.", "A calculation may also rest on runs that weren't added for it."]}}